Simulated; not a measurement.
{"formula": "K3NO4", "space_group": "Pnma", "property": "effective masses", "method": {"name": "r²SCAN without spin–orbit coupling or phonons, as the bare bands' conductivity masses, averaged over each edge's carriers at 300 K", "program": "The DFT code and BoltzTraP2 26.3.1", "known_error": "We have no test on bands as narrow as its holes', whose masses depend strongly on the functional, and whose real carriers often hop as small polarons, while in our tests the electrons' masses of 12 semiconductors were 8% off HSE06's."}, "notes": ["A carrier's mass is the harmonic mean over directions.", "The distance to the next band is the least at one k-point, among the states within 0.1 eV of the edge.", "Values are capped at 50 mₑ. A heavier mass is only rough, and the interpolation's noise can make it far too light.", "The remaining notes are on the crystal's structure and ground state.", "The gap in r²SCAN is typically 20 to 30% too narrow, by our tests."], "structure": {"cell": {"a": 10.86, "b": 7.934, "c": 5.679}, "sites": [["K", "4c", 0.0685, 0.25, 0.1252], ["K", "8d", 0.1435, 0.0081, 0.6761], ["N", "4c", 0.384, 0.25, 0.7874], ["O", "4c", 0.2728, 0.25, 0.9074], ["O", "4c", 0.4797, 0.25, 0.9505], ["O", "8d", 0.1077, 0.6062, 0.1497]], "relaxed_in": "r²SCAN", "starting_structure": "a measured one from the Crystallography Open Database"}, "values": {"electron_mass_mₑ": 0.59, "electron_masses_by_direction_mₑ": {"along c": 0.56, "along b": 0.59, "along a": 0.62}, "electron_density_of_states_mass_mₑ": 0.58, "effective_density_of_conduction_states_at_300_K_per_cm3": 1.1e+19, "conduction_bottom_at": "Γ", "distance_to_the_next_conduction_band_eV": 0.66, "hole_mass_mₑ": 19, "hole_masses_by_direction_mₑ": {"along b": 7.8, "along a": 48, "along c": "over 50"}, "hole_density_of_states_mass_mₑ": 26, "effective_density_of_valence_states_at_300_K_per_cm3": 3.4e+21, "valence_top_at": "Γ", "distance_to_the_next_valence_band_eV": 0.0}, "ground_state": {"method": "r²SCAN", "program": "dft", "energy_above_hull_meV_per_atom": 0, "magnetic_order": "none"}, "notes_on_the_results": {"notes": ["Holes, whose edge lies at Γ: 7.79 mₑ along b, 48.5 along a and 81 along c, with a harmonic mean of 18.6. Their density-of-states mass, with all bands and valleys, is 26.2 mₑ. At the edge's own wavevector, the next band lies 0.01 eV lower. Among the states within 0.1 eV of the edge, that vertical distance falls to zero."]}, "run_times": {"this_property": ["r²SCAN single point with band energies, 5 runs (32 atoms, 24 k-points): from 12 s (bands at 28 k-points) to 54 s (bands at 320 k-points) on 16 vCPUs (AMD EPYC), summing to 2.7 min.", "r²SCAN single point with band energies (32 atoms, 24 k-points, bands at 1 k-point): 21 s on 4 vCPUs (AMD EPYC).", "BoltzTraP2, band interpolation and Boltzmann transport (32 atoms, 14 bands, 267 irreducible k-points): 6 s on 4 vCPUs (AMD EPYC).", "Together these used 45 vCPU-minutes."]}}